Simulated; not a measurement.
{"formula": "Sr5Cr3F19", "space_group": "P1", "property": "magnetic ground state among collinear orders", "method": {"name": "r²SCAN+U (U = 1 eV on Cr)", "program": "dft", "known_error": "On oxides and halides with a U in our tests, it told rightly whether a magnet has a net moment or is an antiferromagnet in 158 of 184, missed measured ordered moments by 0.3 μB on average, and gave an order to 10 of 11 that really have none. Its competing phases and elements may have used any of our builds. Put on one zero, their energies agreed within 0.13 meV per atom in nine of ten, but about one magnetic run in fifty ended in another state."}, "notes": ["The moments are spins alone, and a site's is that within a sphere whose radius is about 0.4 of its atom's shortest bond.", "A label such as Cr1 counts that element's sites, in the structure's order.", "In our tests on five chlorides and bromides, the gap in r²SCAN with a U was up to 1.5 eV too narrow. We have tested no fluoride, whose gap may be several eV too narrow."], "caution": "Some of these results are doubtful; see the notes after them.", "structure": {"cell": {"a": 8.15, "b": 10.297, "c": 9.958, "alpha": 85.83, "beta": 72.51, "gamma": 73.69}, "sites": [["Sr", "1a", 0, 0, 0], ["Sr", "1a", 0.0021, 0.5266, 0.4982], ["Sr", "1a", 0.2894, 0.5427, 0.1023], ["Sr", "1a", 0.3794, 0.8818, 0.5422], ["Sr", "1a", 0.4417, 0.3623, 0.6908], ["Sr", "1a", 0.4873, 0.1905, 0.2868], ["Sr", "1a", 0.5592, 0.8315, 0.1041], ["Sr", "1a", 0.7665, 0.9701, 0.6812], ["Sr", "1a", 0.8651, 0.4015, 0.9581], ["Sr", "1a", 0.95, 0.18, 0.3572], ["Cr", "1a", 0.0939, 0.6851, 0.8214], ["Cr", "1a", 0.0937, 0.1743, 0.6642], ["Cr", "1a", 0.3443, 0.1482, 0.0002], ["Cr", "1a", 0.5934, 0.6193, 0.7766], ["Cr", "1a", 0.6257, 0.5407, 0.2948], ["Cr", "1a", 0.8424, 0.8238, 0.3436], ["F", "1a", 0.0919, 0.5278, 0.9356], ["F", "1a", 0.1275, 0.7605, -0.023], ["F", "1a", 0.0548, 0.0431, 0.555], ["F", "1a", 0.1027, 0.2085, 0.9922], ["F", "1a", 0.15, 0.5766, 0.6557], ["F", "1a", 0.1309, 0.3207, 0.7451], ["F", "1a", 0.2389, 0.1787, 0.1974], ["F", "1a", 0.2162, 0.0315, 0.7579], ["F", "1a", 0.2478, 0.4048, 0.3117], ["F", "1a", 0.3102, 0.9704, 0.02], ["F", "1a", 0.3575, 0.6174, 0.7693], ["F", "1a", 0.3662, 0.3264, 0.9823], ["F", "1a", 0.3182, 0.1634, 0.5276], ["F", "1a", 0.4133, 0.6662, 0.2715], ["F", "1a", 0.4141, 0.9657, 0.3134], ["F", "1a", 0.4971, 0.6742, 0.9698], ["F", "1a", 0.4731, 0.1267, 0.8041], ["F", "1a", 0.572, 0.0757, 0.0374], ["F", "1a", 0.5652, 0.8031, 0.7124], ["F", "1a", 0.6775, 0.5456, 0.5946], ["F", "1a", 0.4984, 0.4531, 0.449], ["F", "1a", 0.6081, 0.4399, 0.8471], ["F", "1a", 0.5924, 0.4194, 0.1722], ["F", "1a", 0.6556, 0.9667, 0.4528], ["F", "1a", 0.6621, 0.7102, 0.3782], ["F", "1a", 0.6915, 0.1875, 0.556], ["F", "1a", 0.7562, 0.6032, 0.1222], ["F", "1a", 0.7931, 0.8843, 0.1724], ["F", "1a", 0.8301, 0.5828, 0.7792], ["F", "1a", 0.8443, 0.805, 0.8837], ["F", "1a", 0.8034, 0.1663, 0.1823], ["F", "1a", 0.8467, 0.4245, 0.3109], ["F", "1a", 0.8964, 0.7743, 0.5175], ["F", "1a", 0.8835, 0.1678, 0.8172], ["F", "1a", 0.9728, 0.3032, 0.555], ["F", "1a", 0.9994, 0.9347, 0.2999], ["F", "1a", 1.0207, 0.6625, 0.2708], ["F", "1a", 1.1125, 0.8313, 0.7]], "relaxed_in": "r²SCAN+U (U = 1 eV on Cr)", "starting_structure": "a calculated one from the Materials Project"}, "values": {"magnetic_order": "ferrimagnetic", "kind_of_order_is_decided_in_this_method": false, "net_moment_μB_per_formula_unit": 0.0, "site_moments_μB": {"Cr1": 2.37, "Cr2": 2.38, "Cr3": -2.38, "Cr4": -2.36, "Cr5": -2.4, "Cr6": 2.38}, "list_of_orders": [{"order": "spins opposed in all of the Cr1–Cr4 pairs at 3.83 Å, all of the Cr5–Cr6 pairs at 3.93 Å, all of the Cr2–Cr3 pairs at 4.37 Å, none of the Cr4–Cr6 pairs at 4.79 Å, all of the Cr2–Cr4 pairs at 5.14 Å and none of the Cr1–Cr2 pairs at 5.16 Å", "energy_meV_per_magnetic_atom": -1.0}, {"order": "the ground state's order (spins opposed in all of the Cr1–Cr4 pairs at 3.83 Å, all of the Cr5–Cr6 pairs at 3.93 Å, all of the Cr2–Cr3 pairs at 4.37 Å, all of the Cr4–Cr6 pairs at 4.79 Å, all of the Cr2–Cr4 pairs at 5.14 Å and none of the Cr1–Cr2 pairs at 5.16 Å)", "energy_meV_per_magnetic_atom": -1.0}, {"order": "spins opposed in all of the Cr1–Cr4 pairs at 3.83 Å, all of the Cr5–Cr6 pairs at 3.93 Å, all of the Cr2–Cr3 pairs at 4.37 Å, none of the Cr4–Cr6 pairs at 4.79 Å, all of the Cr2–Cr4 pairs at 5.14 Å and all of the Cr1–Cr2 pairs at 5.16 Å", "energy_meV_per_magnetic_atom": -1.0}, {"order": "parallel spins", "energy_meV_per_magnetic_atom": 0}]}, "ground_state": {"method": "r²SCAN+U", "program": "dft", "energy_above_hull_meV_per_atom": 41}, "notes_on_the_results": {"notes": ["By their coarse meshes of k-points, the list's energies can be several meV off.", "The crystal's relaxation moved far from the starting structure.", "Started from a learned potential's guess instead, DFT relaxes the crystal into another form, with space group P1 and 13.85 Å³ per atom, which is 12 meV per atom lower. That form is ferrimagnetic, with moments of up to 2.39 μB within atomic spheres.", "Another structure of this formula, one from the Materials Project in space group P1 too but with its atoms arranged differently, lies 37 meV per atom below the crystal.", "The magnetic order is undecided, since the lowest states are too close to rank with confidence. One of them has a net moment of 3.0 μB per formula unit, and the values are for another. Its opposed Cr moments are equal, as in an antiferromagnet, and it counts as ferrimagnetic only because no symmetry relates their sites. Spins are opposed in all of the Cr1–Cr4 pairs at 3.83 Å and in all of the Cr5–Cr6 pairs at 3.93 Å. The pairs that F bridges at over 140° are Cr–F–Cr at 3.83 Å (154°) and 3.93 Å (141°), all opposed.", "This is the lowest state found from 47 collinear starts. The list's distances and energies, per Cr, are from rougher runs with fewer k-points, on the structure relaxed from parallel spins. With the full k-points, and relaxed only where that promised a gain, this state lies 1.0 meV per Cr below parallel spins. Relaxing this order promised next to no gain, so its structure is the one to which the parallel start relaxed. In the rougher runs, an opposed order at −0.9 meV per Cr has a gap in r²SCAN+U that is 0.13 eV wider than parallel spins'. The list leaves out further states, from −1.0 up."]}}